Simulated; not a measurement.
{"formula": "CaO2", "space_group": "C2/c", "property": "Seebeck coefficient against doping and temperature", "of": {"carriers": "holes"}, "method": {"name": "Boltzmann equation at a constant relaxation time, on HSE06's bands with spin–orbit coupling, as our own script fitted them to its levels and r²SCAN's", "program": "The DFT code and BoltzTraP2 26.3.1", "known_error": "In our only tests with gaps over 1 eV in r²SCAN, on three oxides and TiCoSb, whose gaps reach 2.2 eV, it fell short of all 14 measured coefficients, typically by a third."}, "notes": ["BoltzTraP2 interpolated the bands from 482 k-points that symmetry leaves distinct, and misses further points near the edges by about 1 meV.", "Each mass is that of one parabolic band with as many holes and the same conductivity or Seebeck coefficient.", "The values without an axis are for grains of all orientations side by side. In so low a symmetry the axes are the conductivity's principal ones, which are found anew at each doping and temperature.", "While one sign of carrier conducts, the coefficient depends on how the relaxation time changes with energy, and not on its length. The second set of values has scattering in proportion to the density of states, which in doped crystals missed measurements by more, nearly always falling short, and sometimes had the wrong sign.", "Doping only moves the Fermi level in the static crystal's bands, which is crude at 10²¹ per cm³. Phonon drag and polarons are left out, and whether the crystal can be so doped or so heated isn't calculated.", "The remaining notes are on the crystal's structure and ground state.", "The gap in r²SCAN is typically 20 to 30% too narrow, by our tests."], "caution": "Some of these results are doubtful; see the notes after them.", "values": {"net_doping_per_cm3": [1e+18, 1e+19, 1e+20, 1e+21], "seebeck_coefficient_microvolt_per_K": {"300 K": [556, 359, 173, 52], "600 K": [652, 454, 261, 111], "900 K": [729, 531, 336, 171]}, "seebeck_coefficient_with_scattering_by_density_of_states_microvolt_per_K": {"300 K": [504, 308, 129, 17], "600 K": [591, 393, 201, 39], "900 K": [649, 450, 255, 76]}, "seebeck_coefficient_by_axis_microvolt_per_K": {"best conducting": {"300 K": [556, 359, 173, 49], "600 K": [649, 451, 258, 103], "900 K": [719, 521, 326, 158]}, "second": {"300 K": [557, 360, 174, 62], "600 K": [660, 462, 270, 123], "900 K": [737, 539, 345, 177]}, "third": {"300 K": [554, 357, 170, 45], "600 K": [650, 452, 259, 116], "900 K": [748, 550, 358, 208]}}, "conductivity_over_relaxation_time_1e18_per_ohm_m_s": {"300 K": [0.019, 0.19, 1.9, 16], "600 K": [0.017, 0.17, 1.7, 14], "900 K": [0.014, 0.14, 1.3, 11]}, "conductivity_over_relaxation_time_by_axis_1e18_per_ohm_m_s": {"best conducting": {"300 K": [0.034, 0.34, 3.4, 27], "600 K": [0.03, 0.3, 3.0, 23], "900 K": [0.023, 0.23, 2.3, 18]}, "second": {"300 K": [0.015, 0.15, 1.5, 13], "600 K": [0.014, 0.14, 1.4, 12], "900 K": [0.012, 0.12, 1.1, 9.8]}, "third": {"300 K": [0.0089, 0.089, 0.87, 6.9], "600 K": [0.0078, 0.078, 0.76, 6.0], "900 K": [0.0063, 0.063, 0.62, 5.3]}}, "fermi_level_below_the_valence_band_top_eV": {"300 K": [-0.1, -0.04, 0.03, 0.2], "600 K": [-0.26, -0.14, -0.02, 0.17], "900 K": [-0.46, -0.28, -0.1, 0.12]}, "conductivity_mass_in_electron_masses": {"300 K": [1.5, 1.5, 1.5, 1.8], "600 K": [1.6, 1.6, 1.7, 2.0], "900 K": [2.0, 2.0, 2.1, 2.5]}, "seebeck_mass_in_electron_masses": {"300 K": [1.6, 1.6, 1.6, 1.7], "600 K": [1.7, 1.7, 1.7, 2.0], "900 K": [2.1, 2.1, 2.1, 2.5]}, "highest_power_factor_over_relaxation_time_1e10_W_per_m_K2_s": {"300 K": 5.9, "600 K": 17, "900 K": 32}, "doping_at_that_power_factor_per_cm3": {"300 K": 2e+20, "600 K": 1e+21, "900 K": 1e+21}, "seebeck_coefficient_at_that_power_factor_microvolt_per_K": {"300 K": 140, "600 K": 111, "900 K": 171}, "gap_of_these_bands_eV": 5.16}, "structure": {"cell": {"a": 6.768, "b": 3.636, "c": 6.995, "beta": 118.15}, "sites": [["Ca", "4e", 0, 0.1422, 0.25], ["O", "8f", 0.2434, 0.1434, 0.0879]], "relaxed_in": "r²SCAN", "starting_structure": "a calculated one from the Open Quantum Materials Database"}, "ground_state": {"method": "r²SCAN", "program": "dft", "energy_above_hull_meV_per_atom": 0, "magnetic_order": "none"}, "notes_on_the_results": {"notes": ["The bands are r²SCAN's, corrected by a fit to HSE06's own levels at 69 k-points. Near the edges the fit misses a point that is left out of it by about 4 meV, on average.", "The bands have a gap of 5.16 eV, against a gap of 3.61 eV in r²SCAN with spin–orbit coupling.", "Within 0.3 eV of their top, the valence bands have maxima at the zone-boundary point k = (1, 0, 0) (one valley). Here k is in the reciprocal axes of the conventional cell. Valleys with a barrier of under 15 meV between them count as one.", "The highest power factor is sought among the dopings of 10¹⁷ to 10²¹ per cm³ that give the coefficient the carriers' own sign, and leave the Fermi level within 0.5 eV of the gap. At 600 and 900 K it is still rising at one of those limits."]}, "run_times": {"this_property": ["r²SCAN+SOC single point with band energies, 4 runs (6 atoms, 128 k-points): from 7 s (bands at 64 k-points) to 17 s (bands at 143 k-points) on 16 vCPUs, summing to 45 s.", "r²SCAN+SOC single point with band energies, 3 runs (6 atoms, 128 k-points): from 12 s (bands at 21 k-points) to 15 s (bands at 20 k-points) on 4 vCPUs (Intel Xeon), summing to 42 s.", "Gaussian-process model of a hybrid's correction to the bands, 3 runs: 2 s each on 4 vCPUs (AMD EPYC), summing to 6 s.", "HSE06+SOC single point with band energies, 2 runs (6 atoms, 64 k-points, light settings): 14 s (bands at 28 k-points) and 64 s (bands at 20 k-points) on 16 vCPUs.", "BoltzTraP2, band interpolation and Boltzmann transport (6 atoms, 6 bands, 482 irreducible k-points): 15 s on 4 vCPUs (AMD EPYC).", "BoltzTraP2, band interpolation and search for valleys (6 atoms, 6 bands, 482 irreducible k-points): 9 s on 4 vCPUs (AMD EPYC).", "Together these used 38 vCPU-minutes."]}}